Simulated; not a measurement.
{"material": "amorphous As₂₉Si₁₃Ge₅S₅₃", "family": "chalcogenide glasses", "design": {"Ge": 5, "As": 29, "Sb": 0, "Si": 13, "Ga": 0, "chalcogens": {"S": 100}}, "nominal_atomic_percent": {"As": 29, "Si": 13, "Ge": 5, "S": 53.0}, "method": "A learned potential (a NEP fitted to r²SCAN-D3) cooled 16 melts of about 400 atoms from 1400 K at 0.5 K/ps in LAMMPS. The melts were cooled under 0.1 GPa, which was then released. The densities and neighbours are the potential's, at 300 K, over the 16 that stayed amorphous. The mean coordination counts an atom's neighbours, which lie within 1.18 times the sum of the covalent radii. The neighbours are counted in the same way. The rest are means over small cells, which the potential quenched faster. r²SCAN-D3 in the DFT code relaxed the atoms without spin, in a cell whose volume the potential had set, and HSE06 was run on the result. A gap lies between a cell's highest filled and lowest empty levels at Γ. The gap without tail states leaves about four orbitals per hundred atoms out of each band. The formation energy is from the elements' crystals, with no correction. The quench is many orders of magnitude faster than any real melt's, and the glass has no hydrogen or pores, so a deposited film may be denser or lighter. This composition may crystallise or unmix when it is really melted. In tests r²SCAN-D3 lowered the potential's resting cells by 20 to 75 meV/atom, so the potential's structures are approximate.", "check_against_measurements": {"summary": "This method's density was compared with 44 bulk chalcogenide glasses. It was 5% low on average and 12% low at worst, and a change between any two was off by 4.4% (root mean square). Between like glasses of one series it did no better than keeping the volume of an atom constant. The error follows the composition, for a reason that is unchecked. Ge–As–Se glasses with at most 25% Ge and at least 60% Se were 6 to 10% too light and GeS₂ 12%, while selenides with 33 to 40% Ge were within 2%, glasses with Ga within about 3%, and tellurides 0 to 5% too light. The number density is the same quantity over the known mean mass, so it has the same errors. No deposited film was compared, and nor was any gap, formation energy or coordination number.", "properties": {"density": {"bar": "met", "least_change_taken_as_resolved": "13%"}, "number density": {"bar": "met", "least_change_taken_as_resolved": "13%"}}}, "density_g_per_cm3": {"mean": 2.605, "standard_error": 0.015}, "atoms_per_nm3": {"mean": 34.106, "standard_error": 0.192}, "mean_coordination": {"mean": 2.657, "standard_error": 0.002}, "formation_energy_ev_per_atom": {"mean": -0.287, "standard_error": 0.004}, "r2scan_gap_ev": {"mean": 0.884, "standard_error": 0.225}, "r2scan_gap_without_tail_states_ev": {"mean": 2.105, "standard_error": 0.061}, "hse06_gap_ev": {"mean": 1.328, "standard_error": 0.247}, "hse06_gap_without_tail_states_ev": {"mean": 2.658, "standard_error": 0.064}, "each_glass_density_g_per_cm3": [2.569, 2.587, 2.589, 2.747, 2.576, 2.586, 2.588, 2.635, 2.642, 2.542, 2.641, 2.651, 2.579, 2.479, 2.647, 2.626], "neighbours": {"As": {"As": {"number": 1.693, "distance_angstrom": 2.512}, "Ge": {"number": 0.056, "distance_angstrom": 2.481}, "Si": {"number": 0.004, "distance_angstrom": 2.521}, "S": {"number": 1.251, "distance_angstrom": 2.281}}, "Ge": {"As": {"number": 0.325, "distance_angstrom": 2.481}, "Ge": {"number": 0.056, "distance_angstrom": 2.686}, "Si": {"number": 0.019, "distance_angstrom": 2.692}, "S": {"number": 3.578, "distance_angstrom": 2.25}}, "Si": {"As": {"number": 0.008, "distance_angstrom": 2.521}, "Ge": {"number": 0.007, "distance_angstrom": 2.692}, "Si": {"number": 0.034, "distance_angstrom": 2.594}, "S": {"number": 3.995, "distance_angstrom": 2.135}}, "S": {"As": {"number": 0.684, "distance_angstrom": 2.281}, "Ge": {"number": 0.338, "distance_angstrom": 2.25}, "Si": {"number": 0.98, "distance_angstrom": 2.135}, "S": {"number": 0.001, "distance_angstrom": 2.102}}}, "small_cells": {"asked": 6, "relaxed": 6, "with_hse06": 6, "whose_relaxation_ended_early": 0, "with_crystalline_order": 0}, "run_times": ["a learned potential's quench at 0.5 K/ps in LAMMPS, 4 melts to a run, 4 runs (400 atoms): 4,575 to 6,637 s each on 4 vCPUs (AMD EPYC, Intel Xeon).", "a learned potential's quench of 6 small cells in LAMMPS (83 atoms): 276 s on 4 vCPUs (AMD EPYC).", "r²SCAN-D3 relaxation, 6 runs (77 to 83 atoms): 72 to 190 s each on 16 vCPUs (AMD EPYC).", "r²SCAN-D3 single point, 6 runs (77 to 83 atoms): 7 to 17 s each on 16 vCPUs (AMD EPYC, Intel Xeon).", "HSE06 single point, 6 runs (77 to 83 atoms): 19 to 45 s each on 16 vCPUs (AMD EPYC, Intel Xeon)."]}